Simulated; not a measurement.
{"formula": "SiC", "space_group": "R3m", "property": "point defect", "of": {"defect": "N on C's site", "site": ["C", "3a", 0, 0, 0.1146]}, "method": {"name": "HSE06 supercell at one k-point, with the atoms held where r²SCAN left them after a search in PBEsol, and corrected for its size", "program": "VASP 6.6.1, with our DFT code for the band gap and the permittivities, and pydefect 0.10.1 for the correction"}, "notes": ["Only the nearest neighbours are listed, so longer bonds may be left out.", "The remaining notes are on the crystal's structure and ground state.", "The gap in r²SCAN is typically 20 to 30% too narrow, by our tests."], "caution": "Some of these results are doubtful; see the notes after them.", "structure": {"cell": {"a": 3.079, "c": 60.41}, "sites": [["Si", "3a", 0, 0, 0], ["Si", "3a", 0, 0, 0.0834], ["Si", "3a", 0, 0, 0.2083], ["Si", "3a", 0, 0, 0.2917], ["Si", "3a", 0, 0, 0.4584], ["Si", "3a", 0, 0, 0.5833], ["Si", "3a", 0, 0, 0.7084], ["Si", "3a", 0, 0, 0.8333], ["C", "3a", 0, 0, 0.0312], ["C", "3a", 0, 0, 0.1146], ["C", "3a", 0, 0, 0.2395], ["C", "3a", 0, 0, 0.3229], ["C", "3a", 0, 0, 0.4896], ["C", "3a", 0, 0, 0.6147], ["C", "3a", 0, 0, 0.7397], ["C", "3a", 0, 0, 0.8646]], "relaxed_in": "r²SCAN", "starting_structure": "a measured one from the Crystallography Open Database"}, "values": {"host_band_gap_eV": 2.61, "stable_charges": [1, 0], "transition_levels": [{"charges": "+1/0", "above_valence_band_eV": 2.54, "below_conduction_band_eV": 0.07, "kind": "shallow donor"}]}, "measured": ["Measured on SiC (α (hexagonal), P63mc): defect level below the conduction band 0.15 eV (for N, donor, extrapolated to zero impurity concentration, assuming m*=0.6 and g=1, Hall effect and conductivity).", "Measured on SiC (6H, P63mc): defect level below the conduction band 125 meV, or 0.125 eV (for N, donor).", "Measured on SiC (4H, P63mc): defect level below the conduction band 52 meV, or 0.052 eV (for N, shallow donor).", "Measured on SiC (4H, P63mc): defect level below the conduction band 0.054 eV (for N, donor, hexagonal site).", "Measured on SiC (6H, P63mc): defect level below the conduction band 85 meV (for N, donor, approximate).", "Measured on SiC (4H, P63mc): defect level below the conduction band 0.055 eV (for N, donor)."], "ground_state": {"method": "r²SCAN", "program": "our DFT code", "energy_above_hull_meV_per_atom": 0, "magnetic_order": "none"}, "notes_on_the_results": {"notes": ["Charges from +1 to −1 were calculated, in a supercell of 144 atoms whose images lie 9.2 Å apart. There, at one mean-value k-point, away from Γ, VASP relaxed twelve defect structures with PBEsol, and then, with r²SCAN, the best at each charge that the defect held. A relaxation stops, often at its first step in the second functional, once it is predicted to gain under 4 meV more in the first or 8 meV in the second, and that gain is counted. One that runs out of steps may have up to 50 meV left. The size correction (after Kumagai and Oba) uses a static permittivity of 9.8 to 10.1 by axis. Of three sites it is on the one that is lowest at a charge of +1, by 0.03 and 0.11 eV in PBEsol. Its other charges were started only there, and on another site its levels may differ. Of the eight sites that C has, only three were calculated.", "VASP then ran HSE06 on two of the defect's structures and on the perfect cell, with the atoms held. Those are the states that were stable in r²SCAN or might become so, and the hybrid hasn't tested any other charge. The valence-band top is the perfect cell's highest level, moved by r²SCAN's step from its k-point to the true top, and the gap of 2.6 eV is HSE06's by our DFT code.", "As the Fermi level rises through the gap, the defect's charge goes from +1 to 0. (+1/0) is shallow: no deeper state of its electron was found, and a hydrogen-like model with a calculated band mass of 0.47 free-electron masses binds it by roughly 0.065 eV. No negative state was found to be stable in the gap.", "Counting from the valence-band top, the study from r²SCAN's energies, in the same gap, has (+1/0) shallow, about 0.065 eV from the conduction-band bottom by a hydrogen-like model.", "At a charge of +1, it has 4 Si at 1.91 Å, where C had 4 Si at 1.89 Å.", "At a charge of −1 the extra electrons spread widely from each of the search's usual starting structures that settled in PBEsol, whose conduction band lies too low. So four distorted starting structures were relaxed again at a k-point where that band lies 0.54 eV higher. None gave a settled structure with those electrons localised in the gap. A DX centre isn't ruled out.", "A shallow level's depth isn't the hybrid's own, since the model takes its mass and permittivity from the study in r²SCAN. HSE06 often makes so wide a gap too narrow, by a few tenths of an eV or, in the widest, by over 2 eV, so levels may lie further from one edge or both than is given, and one just inside the true gap may be missed."], "on_the_method": {"known_error": "Twenty donors' levels were 0.13 eV from measured ones on average, but the eight deeper than 0.1 eV were 0.3 off and the worst 1.2."}}, "run_times": {"this_property": ["Our DFT code, r²SCAN single point (16 atoms, 64 k-points): 6 s on 4 vCPUs (Intel Xeon 6975P-C).", "Our DFT code, HSE06 single point with band energies (16 atoms, 64 k-points, bands at 1 k-point): 32 s on 16 vCPUs (Intel Xeon).", "Our DFT code, r²SCAN single point with band energies (16 atoms, 121 k-points, bands at 4 k-points): 5 s on 4 vCPUs (AMD EPYC 9R45).", "Our DFT code, r²SCAN DFPT Γ-point phonons, permittivity and Born charges with their ground state (16 atoms, 64 k-points, further k-points of its own for the field's response): 25 s on 16 vCPUs (AMD EPYC).", "pydefect, finite-size charge corrections, 12 runs: 2 to 3 s each on 4 vCPUs (AMD EPYC), summing to 32 s.", "Its runs, timed or not, include those on the perfect crystal, and the semilocal search for the defect's structures."]}}